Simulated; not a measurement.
{"formula": "Ba2ScAlTe5", "space_group": "Cmc2_1", "property": "band gap", "method": {"name": "HSE06, without phonons or spin–orbit coupling, but for the values that name the coupling", "program": "dft", "known_error": "In our tests on 150 semiconductors to which it gave 1 to 4 eV, HSE06 missed the measured gap by 0.3 eV on average, and was up to about 1 eV too narrow in ionic ones."}, "notes": ["The change that spin–orbit coupling makes to the gap is from HSE06 made self-consistent with it.", "In our tests on 16 gaps under 4 eV, HSE06 with the coupling was 0.2 eV narrower than measured on average, and it can be 1 eV narrower in an ionic crystal.", "Coordinates of k are in the reciprocal axes of the conventional cell."], "structure": {"cell": {"a": 4.408, "b": 19.972, "c": 14.038}, "sites": [["Ba", "4a", 0, 0.1219, 0], ["Ba", "4a", 0, 0.1288, 0.3675], ["Sc", "4a", 0, 0.2065, 0.6626], ["Al", "4a", 0, 0.4367, 0.2573], ["Te", "4a", 0, 0.0496, 0.6493], ["Te", "4a", 0, 0.2952, 0.0271], ["Te", "4a", 0, 0.3093, 0.3109], ["Te", "4a", 0, 0.3479, 0.6819], ["Te", "4a", 0, 0.5004, 0.4161]], "relaxed_in": "r²SCAN+rVV10", "starting_structure": "a calculated one from the Alexandria database"}, "values": {"band_gap_eV": 1.66, "gap_type": "indirect", "valence_top_at": "Γ", "conduction_bottom_at": "zone-boundary point k = (0, 1, 0)", "least_direct_gap_eV": 1.82, "least_direct_gap_at": "Γ", "band_gap_with_spin_orbit_eV": 1.38, "least_direct_gap_with_spin_orbit_eV": 1.54}, "ground_state": {"method": "r²SCAN+rVV10", "program": "dft", "energy_above_hull_meV_per_atom": 7, "band_gap_eV": 1.23, "band_gap_with_spin_orbit_eV": 0.99, "magnetic_order": "none"}, "run_times": {"this_property": ["HSE06 single point with band energies (18 atoms, 24 k-points, bands at 2 k-points): 48 s on 32 vCPUs (AMD EPYC).", "HSE06 single point with band energies (18 atoms, 10 k-points, bands at 1 k-point): 34 s on 16 vCPUs (AMD EPYC).", "HSE06+SOC single point with band energies (18 atoms, 10 k-points, bands at 1 k-point): 5.9 min on 16 vCPUs (AMD EPYC).", "Together these used 2.2 vCPU-hours."]}}